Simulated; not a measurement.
{"formula": "Cs2GeOSeS", "space_group": "C2/m", "property": "effective masses", "method": {"name": "r²SCAN+rVV10 without spin–orbit coupling or phonons, as the bare bands' conductivity masses, averaged over each edge's carriers at 300 K", "program": "The DFT code and BoltzTraP2 26.3.1", "known_error": "In our tests against HSE06 with spin–orbit coupling, r²SCAN's mean masses were 8% off for the electrons of 12 semiconductors and 13% off for the holes of nine, which were mostly too light."}, "notes": ["A carrier's mass is the harmonic mean over directions.", "The distance to the next band is the least at one k-point, among the states within 0.1 eV of the edge.", "The remaining notes are on the crystal's structure and ground state.", "The gap in r²SCAN+rVV10 is typically 20 to 30% too narrow, by our tests."], "structure": {"cell": {"a": 14.489, "b": 7.071, "c": 10.022, "beta": 131.46}, "sites": [["Cs", "4i", 0.0652, 0, 0.2963], ["Cs", "4i", 0.3079, 0, 0.2044], ["Ge", "4i", 0.3936, 0, 0.8321], ["O", "4g", 0, 0.3195, 0], ["Se", "4i", 0.2071, 0, 0.7611], ["S", "4i", 0.3891, 0, 0.6132]], "relaxed_in": "r²SCAN+rVV10", "starting_structure": "a calculated one from the Open Quantum Materials Database"}, "values": {"electron_mass_mₑ": 0.44, "electron_masses_by_direction_mₑ": {"along a": 0.34, "normal to the ab plane": 0.41, "along b": 0.74}, "electron_density_of_states_mass_mₑ": 0.45, "effective_density_of_conduction_states_at_300_K_per_cm3": 7.5e+18, "conduction_bottom_at": "Γ", "distance_to_the_next_conduction_band_eV": 1.16, "hole_mass_mₑ": 1.7, "hole_masses_by_direction_mₑ": {"along b": 0.73, "at 20° from the normal to the ab plane": 4.3, "along [10−1]": 7.9}, "hole_density_of_states_mass_mₑ": 2.5, "effective_density_of_valence_states_at_300_K_per_cm3": 9.8e+19, "valence_top_at": "Γ", "distance_to_the_next_valence_band_eV": 0.06}, "ground_state": {"method": "r²SCAN+rVV10", "program": "dft", "energy_above_hull_meV_per_atom": 16, "magnetic_order": "none"}, "run_times": {"this_property": ["r²SCAN+rVV10 single point with band energies, 6 runs (12 atoms, 36 k-points): from 9 s (bands at 46 k-points) to 23 s (bands at 320 k-points) on 16 vCPUs (AMD EPYC), summing to 83 s.", "BoltzTraP2, band interpolation and Boltzmann transport (12 atoms, 6 bands, 523 irreducible k-points): 23 s on 4 vCPUs (AMD EPYC).", "Together these used 24 vCPU-minutes."]}}